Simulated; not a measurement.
{"formula": "Ba2SrPt2", "space_group": "P4/mbm", "property": "optical response and colour of a metal", "method": {"name": "r²SCAN", "program": "dft", "known_error": "In our tests on 21 metals, its reflectance near 633 nm missed the measured one by 4 percentage points in the median, but by 19 to 28 in copper, TiN and AuAl₂, and in an earlier test by 38 in VN."}, "notes": ["The spectrum is that of independent particles, without local fields or spin–orbit coupling. The free electrons' damping isn't calculated, but taken as 0.1 eV. The transitions between bands are smeared by 0.1 eV, and their lifetimes, which would smooth peaks and dips, are left out.", "A reflectance is a flat surface's at normal incidence, and the colour is that of its mirror reflection in daylight. They and ε are means over polarisations. The film is free-standing and has that mean ε, and the sunlight is AM1.5G. The sphere is far smaller than the wavelength, and a value for a range is a mean over photon energy. The dip is the lowest clear local minimum from 390 to 750 nm, and its place is only rough.", "The lowest plasmon is taken as the first energy at which ε₁ rises through zero with an ε₂ under 2, or under 5 if that zero is sharp. The strongest peak of energy loss can lie far higher."], "structure": {"cell": {"a": 8.504, "c": 4.419}, "sites": [["Ba", "4g", 0.1503, 0.6503, 0], ["Sr", "2b", 0, 0, 0.5], ["Pt", "4h", 0.3474, 0.8474, 0.5]], "relaxed_in": "r²SCAN", "starting_structure": "a calculated one from the Alexandria database"}, "values": {"unscreened_plasma_energy_of_free_electrons_eV": 1.96, "least_unscreened_plasma_energy_over_polarisations_eV": 1.84, "polarisation_of_plasmon_and_onset": "none, as they are those of the mean ε", "lowest_plasmon_eV": 7.21, "interband_onset_eV": null, "reflectance_percent": {"450 nm": 40, "550 nm": 36, "633 nm": 35, "650 nm": 35}, "permittivity_at_633_nm": {"ε1": 5.0, "ε2": 9.1}, "dip_in_reflectance": {"wavelength_nm": 610, "reflectance_percent": 34}, "interband_ε2": {"0.5 eV": 29, "0.75 eV": 22, "1 eV": 20, "1.25 eV": 14, "1.5 eV": 13, "2 eV": 9.0, "3 eV": 10, "5 eV": 5.6}, "colour_CIELAB": {"L*": 67, "a*": -3, "b*": -4, "C*": 5}, "sunlight_absorbed_by_an_opaque_piece_percent": 57, "daylight_through_a_10_nm_film_percent": 39, "width_of_hyperbolic_range_eV": 0.0, "absorption_of_a_small_sphere_in_water_um2_per_um3": {"400 to 700 nm": 16, "700 to 1350 nm": 8.5}, "mean_interband_ε2_from_800_to_2500_nm": 19}, "ground_state": {"method": "r²SCAN", "program": "dft", "energy_above_hull_meV_per_atom": 60, "magnetic_order": "none"}, "notes_on_the_results": {"notes": ["The free electrons' plasma energy is 1.96 eV (2.0 across c and 1.8 along c). The mean ε₁ first rises through zero at 0.34 eV, but with an ε₂ of 44 that is too damped to count as a plasmon. The lowest zero that is sharp, or has little loss, is the plasmon at 7.21 eV. By axis, the lowest plasmons are: 7.33 eV (a zero at 0.37 eV is too damped) across c and 6.97 eV (a zero at 0.20 eV is too damped) along c.", "Up to 8 eV, the mean ε₂ of the transitions between bands has a local peak of 13 at 2.5 eV. It is already over 1 at 0.3 eV, the lowest energy that is looked at, so no onset is given. A clear window, in which it stays under 1 just above the plasmon, is looked for only where the plasmon lies under 5 eV.", "The absorption of a small sphere of it in water has no strong, clear peak between 0.5 and 5 eV, but rises to 98 μm² per μm³ by 5 eV. The sphere's plasmon needs ε₁ near −3.5 and a small ε₂.", "From 0.40 eV to 1.05 eV, ε₁ is negative for one polarisation and positive for another, and that is the widest of several such stretches. But to count as hyperbolic it has to be larger in size than ε₂ in both, and no such range is 0.05 eV wide. Within that stretch it comes nearest at 0.72 eV, where ε is 13 + 23i across c and −12 + 25i along c."]}, "run_times": {"this_property": ["r²SCAN single point with independent-particle optics (10 atoms, 180 k-points, 45-point k-mesh for the optics, 203 bands, k·p interpolation between the k-points): 2.4 min on 4 vCPUs (Intel Xeon)."]}}